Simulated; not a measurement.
{"formula": "Mg6Rh5Cu", "space_group": "Immm", "property": "orbital make-up of the electronic states", "method": {"name": "r²SCAN, with Löwdin's projections of the states", "program": "our DFT code", "known_error": "In our tests on 61 crystals, our DFT code and VASP agreed within 0.05 eV on a centre and 1 point on a share nine times in ten, but another choice of orbitals often changes a share by 10 to 60% of itself, and typically moves a centre by 0.1 eV, or by 0.3 for an early metal's d and 0.7 for a metal's p."}, "notes": ["Our DFT code projects the states on free atoms' orbitals, made orthogonal by Löwdin's method, and our own script averages over energy, so counts and shares are approximate.", "A shell's centre is the mean energy of the middle 80% of its filled states, over all its element's atoms, and its marks are the means around their 10% and 90% points. Its count includes its share of the bonds, so a formally empty shell has one too.", "Energies are from the Fermi level, and states are counted down to −12 eV. A shell may have gaps between its marks, so its centre is a mean and needn't be a level. Weight in a distant band can pull a mark far out, and the centre too.", "Densities of states are of both spins, and are converged to about 5%, except beside narrow peaks and in dips. Those at the Fermi level are averaged over about 0.1 eV, so beside a steep edge they take in its tail."], "caution": "Some of these results are doubtful; see the notes after them.", "values": {"filled_shells": {"Rh 4d": {"electrons_per_atom": 8.9, "centre_eV": -1.78, "lower_mark_eV": -3.3, "upper_mark_eV": -0.6}, "Cu 3d": {"electrons_per_atom": 9.8, "centre_eV": -2.81, "lower_mark_eV": -3.5, "upper_mark_eV": -1.9}}, "states_at_the_fermi_level_per_eV_per_atom": 0.39, "mean_states_per_eV_per_atom_in_ranges_from_the_fermi_level": {"−1.5 to 0 eV": 1.27, "−0.3 to 0 eV": 0.45, "0 to 0.3 eV": 0.34, "0 to 1.5 eV": 0.26}, "shares_at_the_fermi_level_percent": {"Rh 4d": 58, "Cu 3d": 2, "the rest": 40}, "states_at_the_fermi_level_per_eV_per_atom_of_its_element": {"Rh 4d": 0.55, "Cu 3d": 0.077}}, "structure": {"cell": {"a": 4.346, "b": 6.244, "c": 13.05}, "sites": [["Mg", "4g", 0, 0.2423, 0], ["Mg", "8l", 0, 0.2538, 0.331], ["Rh", "2b", 0, 0.5, 0.5], ["Rh", "4i", 0, 0, 0.1669], ["Rh", "4j", 0.5, 0, 0.3397], ["Cu", "2c", 0.5, 0.5, 0]], "relaxed_in": "r²SCAN", "starting_structure": "a calculated one from the Alexandria database"}, "ground_state": {"method": "r²SCAN", "program": "our DFT code", "energy_above_hull_meV_per_atom": 0, "magnetic_order": "none"}, "notes_on_the_results": {"notes": ["Within 1.5 eV of the Fermi level the density of states, per eV and atom and averaged over about 0.1 eV, is highest (2.12) at −1.05 eV. It stays above half of that from −1.93 to −0.48 eV, which reaches beyond those 1.5 eV. Within 1.5 eV of the Fermi level it is lowest (0.17) at +0.80 eV.", "The rest of the states lies in shells that aren't named, such as most elements' outer s, or in no orbital, as between the atoms. At the Fermi level it is so large that the named shells are a poor description. Most metals' empty p shells aren't projected on, so their neighbours' counts and shares take in part of that weight."]}, "run_times": {"this_property": ["Our DFT code, r²SCAN single point with density of states (12 atoms, 9×9×9 k-mesh, 16×16×16 k-mesh for the density of states): 46 s on 16 vCPUs (AMD EPYC)."]}}